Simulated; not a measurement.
{"formula": "La2CuNpS5", "space_group": "Cmc2_1", "property": "band gap", "method": {"name": "HSE06, without phonons or spin–orbit coupling", "program": "dft"}, "notes": ["HSE06 exaggerates a metal's splitting of the spins, and can make a half-metal of one that really has no such gap, or no moments.", "The calculation keeps the crystal's symmetry, so it could miss a gap that needs orbitals or charges to order, or atoms to pair.", "The remaining notes are on the crystal's structure and ground state.", "A partly filled 5f shell has several states in r²SCAN, and a calculation can end in one that is up to 0.1 eV per atom above the lowest, with another gap and another ranking of the magnetic orders.", "The ground state's moments on neptunium are the spins alone, without the orbital moments that spin–orbit coupling brings. The real moments on neptunium, and their order, may be quite different, or they may vanish.", "r²SCAN puts the filled 5f levels of neptunium too high and the empty ones too low, which can close a gap, and then makes its magnetic order unreliable.", "r²SCAN can give a metal moments that are too large, or that the real one lacks, and can choose the wrong order."], "caution": "Some of these results are doubtful; see the notes after them.", "structure": {"cell": {"a": 3.993, "b": 16.68, "c": 12.195}, "sites": [["La", "4a", 0, 0.1139, 0], ["La", "4a", 0, 0.1192, 0.3465], ["Cu", "4a", 0, 0.4516, 0.2711], ["Np", "4a", 0, 0.1781, 0.6655], ["S", "4a", 0, 0.0146, 0.6846], ["S", "4a", 0, 0.2994, 0.0056], ["S", "4a", 0, 0.3152, 0.3279], ["S", "4a", 0, 0.3451, 0.6728], ["S", "4a", 0, 0.4926, 0.9411]], "relaxed_in": "r²SCAN", "starting_structure": "a calculated one from the Alexandria database"}, "values": {"band_gap_eV": 0.0, "gap_of_one_spin_eV": 0.6}, "ground_state": {"method": "r²SCAN", "program": "dft", "energy_above_hull_meV_per_atom": 36, "band_gap_eV": 0.0, "band_gap_with_spin_orbit_eV": 0.0, "magnetic_order": "ferromagnetic", "kind_of_order_is_decided_in_this_method": false}, "notes_on_the_results": {"notes": ["The bands touch, cross or nearly do, so any gap is under 0.05 eV.", "The band edges aren't followed once the gap has closed, so how far the bands overlap or have crossed is unknown.", "It is a half-metal in HSE06: the minority spin has a gap of 0.60 eV, with the Fermi level about 0.4 eV above the gap's lower edge.", "HSE06's state is the lower of two that were found with the d or f orbitals filled differently, by 1 meV per atom.", "In r²SCAN it isn't a half-metal.", "The remaining notes are on the crystal's structure and ground state.", "The magnetic order is undecided, since the lowest states are too close to rank with confidence."], "on_the_method": {"known_error": "In our tests HSE06 and r²SCAN disagreed on which magnets are half-metals, as on Co₂MnSi and Co₂FeSi, and we have no test of one spin's gap against measurement."}}, "run_times": {"this_property": ["HSE06 single point with band energies, 2 runs (18 atoms, 60 k-points, bands at 8 k-points, spin-polarised): 25 to 43 min each on 32 vCPUs (Intel Xeon).", "PBEsol+U single point, 2 runs (18 atoms, 10 k-points, spin-polarised): 60 s to 4.9 min each on 4 vCPUs (Intel Xeon).", "PBEsol+U search for the lowest filling of the orbitals (18 atoms, 10 k-points, spin-polarised, light settings): 3.1 min on 4 vCPUs (Intel Xeon).", "Together these used 37 vCPU-hours."]}}